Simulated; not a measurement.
{"formula": "Ca2PdAg", "space_group": "P2_1/m", "property": "relaxed structure and formation energy", "method": {"name": "r²SCAN", "program": "dft", "known_error": "On alloys and other crystals with few anions or none in our tests, it missed measured formation enthalpies by 0.05 eV per atom and volumes by 1.5% on average. Its competing phases and elements may have used one too. Put on one zero, their energies agreed within 0.13 meV per atom in nine of ten, but about one magnetic run in fifty ended in another state."}, "notes": ["A learned potential took the relaxation's first steps, and DFT finished it. No distortion of lower symmetry was looked for, except any that an order of spins or orbitals brings, so the crystal may be unstable against one.", "The hull is built from a list of measured and predicted phases of these elements, in the same method. Most of those were relaxed by a learned potential and then loosely by DFT, which in a few left the potential's cell as it was.", "In our tests the cohesive energies of 22 transition metals missed by 0.4 eV per atom on average, and a compound carries its elements' errors in proportion.", "The states at the Fermi level are averaged over about 0.1 eV.", "A label such as Ca1 counts that element's sites, in the structure's order.", "The formation energy is relative to fcc Ca, fcc Pd (ferromagnetic in r²SCAN, unlike the real metal; the moments lower it by about 10 meV per atom) and fcc Ag."], "values": {"formation_energy_eV_per_atom": -0.508, "energy_above_hull_meV_per_atom": 0, "cohesive_energy_eV_per_atom": 3.29, "band_gap_eV": 0.0, "states_at_fermi_level_per_eV_per_atom": 0.41, "unenhanced_sommerfeld_coefficient_mJ_per_K2_per_mol_of_atoms": 0.97, "density_g_per_cm3": 4.91, "volume_Å3_per_atom": 24.9, "magnetic_order": "none", "dimensions_of_bonding": 3, "is_polar": false, "nearest_neighbours_Å": {"Pd–Ag": 2.79, "Ca–Pd": 3.07}, "neighbours": {"Ca1": "4 Pd (2 at 3.07, 1 at 3.12 and 1 at 3.16 Å), 3 Ag (1 at 3.11 and 2 at 3.12 Å) and 7 Ca at 3.76 to 3.91 Å", "Ca2": "3 Pd (2 at 3.07 and 1 at 3.09 Å), 4 Ag (1 at 3.09, 2 at 3.14 and 1 at 3.16 Å) and 7 Ca at 3.75 to 3.99 Å", "Pd": "2 Ag at 2.79 Å and 7 Ca at 3.07 to 3.16 Å", "Ag": "2 Pd at 2.79 Å (107° apart) and 7 Ca at 3.09 to 3.16 Å"}, "lowest_mixture_of_other_formulas": [{"formula": "Ca4PdAg3", "space_group": "Pmm2", "share_of_atoms": 0.545, "formation_energy_eV_per_atom": -0.403, "structure_is_from": "Alexandria"}, {"formula": "Ca3Pd2", "space_group": "R-3", "share_of_atoms": 0.227, "formation_energy_eV_per_atom": -0.621, "structure_is_from": "the Materials Project"}, {"formula": "Ca2Pd2Ag", "space_group": "Immm", "share_of_atoms": 0.227, "formation_energy_eV_per_atom": -0.609, "structure_is_from": "the Materials Project"}], "energy_above_that_mixture_meV_per_atom": -8}, "structure": {"cell": {"a": 5.885, "b": 4.492, "c": 8.041, "beta": 110.42}, "sites": [["Ca", "2e", 0.211, 0.25, 0.4342], ["Ca", "2e", 0.2279, 0.25, 0.9249], ["Pd", "2e", 0.6451, 0.25, 0.2886], ["Ag", "2e", 0.6553, 0.25, 0.7851]], "relaxed_in": "r²SCAN", "before_relaxation": {"source": "a calculated one from the Alexandria database", "space_group": "P2_1/m", "cell": {"a": 5.902, "b": 4.529, "c": 8.067, "beta": 110.04}, "sites": [["Ca", "2e", 0.212, 0.25, 0.4354], ["Ca", "2e", 0.2283, 0.25, 0.9253], ["Pd", "2e", 0.6492, 0.25, 0.2889], ["Ag", "2e", 0.6589, 0.25, 0.7862]]}}, "notes_on_the_results": {"notes": ["Learned potentials relaxed some other structures of this formula and put them higher, and DFT didn't calculate them, so one may still be lower. The nearest are in space groups P4/mmm and Fm-3m, and are estimated to lie about 25 and 30 meV per atom higher.", "The relaxed crystal is itself among the listed phases, one from Alexandria.", "No lower state came from starting with parallel spins."]}, "run_times": {"relaxation_and_ground_state": ["The learned potential PET-MAD, first guess at the structure, which DFT may not use (8 atoms): 13 s on 4 vCPUs (AMD EPYC).", "r²SCAN single point, 4 runs (8 atoms): from 9 s (50 k-points, spin-polarised) to 23 s (160 k-points, spin-polarised, light settings) on 4 vCPUs (AMD EPYC), summing to 70 s.", "r²SCAN single point (8 atoms, 480 k-points): 17 s on 16 vCPUs (AMD EPYC).", "r²SCAN relaxation, 2 runs (8 atoms, 4 steps): 10 s (210 k-points) and 21 s (480 k-points) on 16 vCPUs (AMD EPYC).", "r²SCAN single point with band energies (8 atoms, 240 k-points, bands at 324 k-points): 17 s on 16 vCPUs (AMD EPYC).", "Together these used 23 vCPU-minutes."]}}